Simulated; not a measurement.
{"formula": "CeBrCl2", "space_group": "P2_1/m", "property": "electric field gradients and quadrupole couplings", "method": {"name": "r²SCAN+U (U = 1 eV on Ce)", "program": "dft", "known_error": "In our tests on 74 crystals, none a known magnet or with a U, 83 quadrupole couplings lay typically 10% from the measured ones, but small ones can be far off, and in four salts with nearly degenerate d orbitals Fe's Mössbauer splittings were mostly 1.6 to 3 times too large."}, "notes": ["The gradients are for atoms at rest. Vzz is the tensor's principal value of largest size. A coupling is the size of eQVzz/h, for the isotope's tabulated quadrupole moment Q (Stone, IAEA, INDC(NDS)-0833, 2021). A site's number counts its element's sites in the structure's order.", "Spin–orbit coupling is left out, which can move the gradients at and beside Ce. In our tests it moved some heavy elements' by next to nothing, and Bi's in Bi₂Se₃ by over half.", "The gradients are those of the magnetic state, whose order, uneven filling of the orbitals or slight distortion can give a site a gradient or an asymmetry that the structure's symmetry forbids. Where it makes a site's atoms differ, the largest is given. An NQR line leaves out the hyperfine field of that order, which would split it.", "The remaining notes are on the crystal's structure and ground state.", "In our tests on UO₂, CeO₂ and CeF₃, the gap in r²SCAN+U was about 1 to 3 eV too narrow (against the measured gaps in Chen and Kaltsoyannis, J. Phys. Chem. C 126, 11426, 2022; Lukens et al., Chemical Science, 2023; and Itoh et al., Journal of Luminescence, 2009).", "r²SCAN+U can choose the wrong magnetic order, or give one to a crystal that really has none."], "caution": "The crystal's structure or ground state is in some doubt; see the notes after the results.", "values": {"sites": {"Ce": {"Vzz_1e21_V_per_m2": null}, "Br": {"Vzz_1e21_V_per_m2": -8.22, "asymmetry": 0.61, "isotope": "79Br", "quadrupole_coupling_size_MHz": 61.4, "highest_NQR_line_MHz": 32.5}, "Cl1": {"Vzz_1e21_V_per_m2": -4.76, "asymmetry": 0.44, "Vzz_axis": "at 70° to its shortest bond (to Ce)", "isotope": "35Cl", "quadrupole_coupling_size_MHz": 9.4, "highest_NQR_line_MHz": 4.85}, "Cl2": {"Vzz_1e21_V_per_m2": -4.62, "asymmetry": 0.46, "Vzz_axis": "at 72° to its shortest bond (to Ce)", "isotope": "35Cl", "quadrupole_coupling_size_MHz": 9.13, "highest_NQR_line_MHz": 4.72}}}, "structure": {"cell": {"a": 7.461, "b": 4.355, "c": 7.726, "beta": 117.36}, "sites": [["Ce", "2e", 0.1705, 0.25, 0.3366], ["Br", "2e", 0.7833, 0.25, 0.9213], ["Cl", "2e", 0.1008, 0.25, 0.6858], ["Cl", "2e", 0.5967, 0.25, 0.4042]], "relaxed_in": "r²SCAN+U (U = 1 eV on Ce)", "starting_structure": "a calculated one from the Open Quantum Materials Database"}, "ground_state": {"method": "r²SCAN+U", "program": "dft", "energy_above_hull_meV_per_atom": 0, "magnetic_order": "ferromagnetic", "kind_of_order_is_decided_in_this_method": false}, "notes_on_the_results": {"notes": ["In 10²¹ V/m², Vzz comes out as −3.96 (asymmetry 0.52) at Ce. That isn't given as a value, since the f shell may be partly filled, and this calculation can't be relied on for which of its orbitals are filled.", "By Löwdin's projections, Cl1's p orbital along the axis of Vzz holds 1.87 electrons, and the two across it 1.78 each on average; Cl2's p orbital along the axis of Vzz holds 1.87 electrons, and the two across it 1.78 each on average. These counts move charge from anions to cations, so they compare only between sites with like neighbours, and to about 0.03 electron. In our tests an imbalance of under 0.2 electron followed the gradient poorly.", "The remaining notes are on the crystal's structure and ground state.", "The magnetic order is undecided, since the lowest states are too close to rank with confidence.", "The gap depends on the order: in r²SCAN+U and on the same k-points, another state, with opposed spins and no net moment, has a gap that is 0.08 eV wider.", "The electrons with a U may settle in several states, and this is the lowest that a search found in this cell."]}, "run_times": {"this_property": ["r²SCAN+U single point with electric field gradients (8 atoms, 180 k-points, spin-polarised): 1.9 min on 16 vCPUs (Intel Xeon).", "r²SCAN+U single point (8 atoms, 180 k-points, spin-polarised): 81 s on 16 vCPUs (Intel Xeon).", "Together these used 52 vCPU-minutes."]}}